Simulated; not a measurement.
{"formula": "SrMg2Al2", "space_group": "I4/mmm", "property": "orbital make-up of the electronic states", "method": {"name": "r²SCAN, with Löwdin's projections of the states", "program": "our DFT code", "known_error": "In our tests on 61 crystals, our DFT code and VASP agreed within 0.05 eV on a centre and 1 point on a share nine times in ten, but another choice of orbitals often changes a share by 10 to 60% of itself, and typically moves a centre by 0.1 eV, or by 0.3 for an early metal's d and 0.7 for a metal's p."}, "notes": ["Our DFT code projects the states on free atoms' orbitals, made orthogonal by Löwdin's method, and our own script averages over energy, so counts and shares are approximate.", "A shell's centre is the mean energy of the middle 80% of its filled states, over all its element's atoms, and its marks are the means around their 10% and 90% points. Its count includes its share of the bonds, so a formally empty shell has one too.", "Energies are from the Fermi level, and states are counted down to −17 eV. A shell may have gaps between its marks, so its centre is a mean and needn't be a level. Weight in a distant band can pull a mark far out, and the centre too.", "Densities of states are of both spins, and are converged to about 5%, except beside narrow peaks and in dips. Those at the Fermi level are averaged over about 0.1 eV, so beside a steep edge they take in its tail.", "The rest of the states lies in shells that aren't named, such as most elements' outer s, or in no orbital, as between the atoms. Most metals' empty p shells aren't projected on, so their neighbours' counts and shares take in part of that weight.", "The empty d shell of Sr is projected on for the shares, and not for the counts.", "The d shell of Sr is wide enough to take in part of the neighbours' states, so its weight at the Fermi level can be too high."], "structure": {"cell": {"a": 4.617, "c": 12.09}, "sites": [["Sr", "2a", 0, 0, 0], ["Mg", "4d", 0, 0.5, 0.25], ["Al", "4e", 0, 0, 0.3931]], "relaxed_in": "r²SCAN", "starting_structure": "a calculated one from the Open Quantum Materials Database"}, "values": {"filled_shells": {"Al 3p": {"electrons_per_atom": 3.2, "centre_eV": -1.58, "lower_mark_eV": -4.1, "upper_mark_eV": -0.3}}, "states_at_the_fermi_level_per_eV_per_atom": 0.51, "mean_states_per_eV_per_atom_in_ranges_from_the_fermi_level": {"−1.5 to 0 eV": 0.59, "−0.3 to 0 eV": 0.63, "0 to 0.3 eV": 0.38, "0 to 1.5 eV": 0.32}, "shares_at_the_fermi_level_percent": {"Al 3p": 66, "Sr 4d": 21, "the rest": 14}, "states_at_the_fermi_level_per_eV_per_atom_of_its_element": {"Sr 4d": 0.52, "Al 3p": 0.83}}, "ground_state": {"method": "r²SCAN", "program": "our DFT code", "energy_above_hull_meV_per_atom": 30, "magnetic_order": "none"}, "notes_on_the_results": {"notes": ["Within 1.5 eV of the Fermi level the density of states, per eV and atom and averaged over about 0.1 eV, is highest (0.72) at −0.50 eV. It stays above half of that from −2.33 to +0.18 eV, which reaches beyond those 1.5 eV. Within 1.5 eV of the Fermi level it is lowest (0.25) at +0.55 eV."]}, "run_times": {"this_property": ["Our DFT code, r²SCAN single point with density of states, 2 runs (5 atoms, 8×8×8 k-mesh, 15×15×15 k-mesh for the density of states): 25 s each on 4 vCPUs (AMD EPYC).", "Of these, the runs added for the analysis of the shells (methods run: r²SCAN) used 1.7 vCPU-minutes.", "Of these, the runs added for the analysis of the Fermi level (methods run: r²SCAN) used 1.7 vCPU-minutes.", "A calculation may also rest on runs that weren't added for it."]}}